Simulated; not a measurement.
{"step": "CHCHCHCHC(CH)O* → CHCHCHCHC(C)O* + H*", "face": "Ir(211)", "about": "Part of a network of reactions for the thermal atomic layer deposition of Ir on itself. The slab was cut from the crystal at rev-vdW-DF2's lattice (a = 3.859 Å), and is 8.5 Å thick, with its lowest 50% of atoms held. It has (111) terraces three atoms wide, between (100) steps. In rev-vdW-DF2's tests of this slab with Cl, CO and an adatom, a finer k-mesh than the energies' moved an energy of adsorption by up to 0.008 eV (0.4%), a wider cell (where the site was the same) by 0.009 eV (0.5%), and more held layers by 0.02 eV (1.2%), where the percentages are of those energies' mean size.", "method": "Plane-wave PAW DFT in our DFT code. rev-vdW-DF2 made the structures and vibrations, from starts that learned potentials proposed, and r²SCAN+rVV10, optB88-vdW and RPBE are single points on those structures. optB88-vdW is close kin to rev-vdW-DF2, so their agreement shows little, and RPBE has no dispersion, so it binds large fragments too weakly. A star marks what is adsorbed. Each fragment is alone in its cell on a clean face, where a film that grows is crowded and rough. Energies are electronic, with no zero-point energy unless they say so. The slab is Ir72, with its lowest 36 atoms held, in a cell of 1.09 nm² by 25 Å, with a dipole correction. Its k-mesh is 2×2 shifted for structures and 3×3 shifted for energies, which are extrapolated from a Gaussian smearing of 0.2 eV. Each energy had a search for lower electronic states. rev-vdW-DF2's also tested for a magnet, and the other methods have spin only where it found one. Wavenumbers are with the slab held still, so by the reduced mass the stretch of a bond to one of its atoms is too low, by up to about half where that atom is much the lighter. Reactants and products are each at their lowest found, and apart, from runs that aren't among those timed here. Atoms count as bonded within 1.22 times the sum of their covalent radii plus 0.1 Å, and hollows of different stacking aren't told apart.", "search": "The learned potential PET-MAD began 18 scans and 40 guesses with the bonds half made, and refined the lowest, which it also tried at 24 other places. Another learned potential climbed from 32 copies of the lowest tops. DFT tried 2 of the lowest paths, and a lower one may exist. Moves between sites and conformers are taken to be faster than the step. One calculator jumped between all these structures, which is the likely cause of any warning on its trajectory's energy.", "known_errors": ["Against 15 barriers of small molecules on Ru, Rh, Ir and NiAl, derived from measurements (three are those of functionals that match molecular beams, one of them RPBE), the mean absolute error was 0.41 eV (46% of the mean size) in rev-vdW-DF2, 0.50 (55%) in r²SCAN+rVV10, 0.35 (39%) in optB88-vdW and 0.16 (18%) in RPBE. On average rev-vdW-DF2 put the 7 from the gas 0.56 eV (77%) too low, the 5 splittings on the surface 0.29 eV (31%) too low and the 3 recombinations 0.28 eV (22%) too high. In rev-vdW-DF2, 29 differences between them of over 0.2 eV (0.87 on average) were 58% off, and 86% had the right sign. So rev-vdW-DF2 missed our pass mark (0.2 eV and 25%, with differences under 50% off and 85% right in sign). RPBE met it. Trends between faces are barely tested. No measured case had a halogen, a precursor or a large ligand, or was on Mo or a silicide.", "A random 162 steps were searched again on PET-MAD alone, about three times as hard and from another seed. In rev-vdW-DF2 its top was over 0.1 eV lower (about 14% of a typical barrier) in 24, and that much higher in 11. Only 10 of the lower ones were converged saddles that lead to the products, and those were at most 0.5 eV lower.", "As a test of the program alone, VASP made r²SCAN+rVV10 single points on the same structures for 1099 steps of smaller fragments without spin. Its barriers differed from our DFT code's by a mean 0.004 eV (0.6% of their mean size), and by at most 0.03."], "outcome": "The top is a saddle that was converged on DFT's forces, with a negative curvature along its mode. DFT relaxations from its two sides gave the structures before and after it. Those could stop at 0.05 eV/Å, so either may be a shelf and no true minimum.", "top_above_the_reactants_eV": {"rev-vdW-DF2": 1.03, "r²SCAN+rVV10": 1.07, "optB88-vdW": 1.12, "RPBE": 1.03, "range": "0.09 eV, 8% of their mean size (0.09 eV without RPBE)"}, "reaction_energy_eV": {"rev-vdW-DF2": -0.13, "r²SCAN+rVV10": -0.16, "optB88-vdW": -0.03, "RPBE": -0.31, "range": "0.28 eV, 178% of their mean size (0.13 eV without RPBE)", "signs": "too near zero to tell"}, "rates": {"about": "By transition-state theory, at kT/h over the highest in free energy of the top and the two sides, with no tunnelling, diffusion or count of equivalent paths. Where two fragments meet, a constant is per site, and is to be multiplied by both coverages. The adsorbate's atoms vibrate harmonically on a rigid slab, with imaginary modes and those under 50 cm⁻¹ raised to that, which understates the entropy of what is loosely bound.", "°C": [200, 300, 400], "forward": {"rev-vdW-DF2_zero_point_change_to_the_top_eV": -0.16, "rev-vdW-DF2_prefactor_over_the_top_at_300_°C_per_s": "1.3e+13", "log10_rate_constant_per_s": {"rev-vdW-DF2": [3.8, 5.5, 6.7], "r²SCAN+rVV10": [3.3, 5.1, 6.4], "optB88-vdW": [2.8, 4.7, 6.0], "RPBE": [3.8, 5.5, 6.7], "range": [1.0, 0.8, 0.7], "range_without_RPBE": [1.0, 0.8, 0.7]}}, "backward": {"rev-vdW-DF2_zero_point_change_to_the_top_eV": 0.0, "rev-vdW-DF2_prefactor_over_the_top_at_300_°C_per_s": "2.1e+12", "log10_rate_constant_per_s": {"rev-vdW-DF2": [0.0, 2.2, 3.7], "r²SCAN+rVV10": [-0.8, 1.5, 3.1], "optB88-vdW": [0.0, 2.2, 3.7], "RPBE": [-2.0, 0.5, 2.3], "range": [2.0, 1.7, 1.4], "range_without_RPBE": [0.8, 0.7, 0.6]}}}, "in_rev-vdW-DF2": {"apart": {"CHCHCHCHC(CH)O*": "C to 2 Ir (×2); C to 1 Ir (×3); O to 1 Ir", "CHCHCHCHC(C)O*": "C to 4 Ir; C to 1 Ir (×3); C to 2 Ir", "H*": "H to 2 Ir"}, "along_the_path": {"before": {"eV_against_the_top_on_the_structures_mesh": -1.03, "parting_C10–H11_Å": 1.1, "bonded": "C to 2 Ir (×2); C to 1 Ir (×3); O to 1 Ir"}, "top": {"eV_against_the_top_on_the_structures_mesh": 0.0, "parting_C10–H11_Å": 1.39, "bonded": "C to 2 Ir (×2); C to 1 Ir (×3); H to 1 Ir; O to 1 Ir"}, "after": {"eV_against_the_top_on_the_structures_mesh": -0.74, "parting_C10–H11_Å": 2.67, "bonded": "C to 2 Ir; C to 1 Ir (×3); C to 4 Ir; H to 1 Ir; O to 1 Ir"}}, "at_the_top": {"bonds_to_the_slab_Å": {"C1–Ir(s)": [2.01, 2.21], "C3–Ir(s)": [2.2], "C5–Ir(s)": [2.22], "C7–Ir(s)": [2.21], "C10–Ir(s)": [1.97, 2.0], "H11–Ir(s)": [1.72], "O12–Ir(s)": [2.15]}, "own_bonds_Å": {"C1–C3": 1.43, "C3–C5": 1.48, "C5–C7": 1.44, "C7–C9": 1.47, "C9–C10": 1.46, "C10–H11": 1.39, "C9–O12": 1.29}, "bader_charge_e": -0.79, "bader_charges_e": {"C1": -0.26, "C3": -0.08, "C5": -0.06, "C7": -0.07, "C9": 0.75, "C10": -0.33, "O12": -1.02}, "work_function_eV": {"clean": 5.53, "with_it": 4.92}, "d_band_centre_of_the_bonded_atoms_when_clean_eV": -2.02, "largest_move_of_a_slab_atom_Å": 0.18, "wavenumbers_cm-1": "662i 127 171 205 247 292 325 370 399 416 466 503 527 581 605 660 712 774 868 882 918 944 974 1066 1171 1183 1212 1239 1338 1359 1397 1761 2998 3003 3022 3056", "structure_Å": "C1 0.00 0.00 1.64; H2 0.58 0.72 2.23; C3 0.08 -1.38 2.00; H4 0.75 -1.69 2.81; C5 -0.89 -2.40 1.56; H6 -0.53 -3.43 1.68; C7 -2.31 -2.23 1.44; H8 -2.79 -1.34 1.87; C9 -3.17 -3.40 1.25; C10 -2.67 -4.54 0.48; H11 -2.47 -5.57 1.40; O12 -4.37 -3.48 1.72; Ir(s) -1.08 0.69 0.09; Ir(s) 1.11 -1.10 0.08; Ir(s) -1.41 -1.91 -0.55; Ir(s) -1.69 -4.50 -1.22; Ir(s) -3.20 -6.43 0.10; Ir(s) -5.30 -4.52 0.09"}}, "run_times": ["a search for a fragment's poses with the learned potential PET-MAD (84 atoms): 532 s on 16 vCPUs (AMD EPYC).", "a search for a step's saddles with the learned potential PET-MAD (84 atoms): 507 s on 16 vCPUs (AMD EPYC).", "rev-vdW-DF2 search for a saddle and its ends in our DFT code, with the learned potential PET-MAD choosing the steps (84 atoms): 2,871 s on 16 vCPUs (Intel Xeon).", "rev-vdW-DF2 relaxation of a slab in our DFT code (72 atoms): 37 s on 16 vCPUs (AMD EPYC).", "rev-vdW-DF2 single point on a slab in our DFT code, with a search for lower electronic states, 3 runs (72 to 84 atoms): 23 to 1,471 s each on 16 vCPUs (AMD EPYC, Intel Xeon).", "r²SCAN+rVV10 single point on a slab in our DFT code, with a search for lower electronic states, 2 runs (72 to 84 atoms): 120 to 340 s each on 16 vCPUs (AMD EPYC).", "optB88-vdW single point on a slab in our DFT code, with a search for lower electronic states, 2 runs (72 to 84 atoms): 48 to 186 s each on 16 vCPUs (AMD EPYC, Intel Xeon).", "RPBE single point on a slab in our DFT code, with a search for lower electronic states, 2 runs (72 to 84 atoms): 37 to 54 s each on 16 vCPUs (AMD EPYC).", "searches for saddles and their ends with a learned potential, and not DFT (84 atoms): 22 s on one shared H100.", "rev-vdW-DF2 force constants of an adsorbate by finite differences in our DFT code, 2 runs (84 atoms): 1,656 to 1,735 s each on 16 vCPUs (Intel Xeon)."]}